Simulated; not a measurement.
{"formula": "NaIn(TeO3)2", "space_group": "Pbca", "property": "the gap in a hybrid that is tuned to an exact condition in this crystal", "method": {"name": "an optimally tuned hybrid, starting from the crystal as relaxed in r²SCAN", "program": "Our DFT code; Quantum ESPRESSO 7.5 and the patched development version 8.0dev_s227 for the tuning; Wannier90 4.0.3", "run_in": "an optimally tuned hybrid with spin–orbit coupling", "in_general": "It is a PBE-based variant of Wing et al.'s hybrid (arXiv:2012.03278). Exact exchange has a share 1/ε∞ at long range. At short range it is tuned until removing an electron from a valence Wannier function costs its level's depth. Elements beyond Ni bring spin–orbit coupling. On 16 simple solids' measured cells, ours missed measured gaps by 0.13 eV on average, 0.4 at worst, allowing for omitted zero-point motion. Quantum ESPRESSO gives the energies, Wannier90 the function, pydefect the images' term and our DFT code the bands. Our own scripts find the share and the function's level and spread, and take spin–orbit coupling and off-mesh edges from a simpler hybrid.", "caveats": ["With r²SCAN's permittivity in place of a hybrid's, this version's gaps lay 0.1 eV under the published method's on average in 16 solids, and 0.3 eV under at most."]}, "notes": ["The crystal as relaxed in r²SCAN was calculated, with no atom moved, in a hybrid based on PBE whose share of exact exchange changes smoothly with the distance between electrons, from one value to another, and is half-way at 1.3 Å. That distance, set by a range parameter of 0.2 per bohr, is held fixed. Quantum ESPRESSO and Wannier90 tuned the share, and our DFT code gave the bands.", "The share at short range was tuned on a Wannier function of the topmost isolated valence bands (18 per formula unit), the one whose mean level was highest in a first trial. Its centre is at O, and its spread is 1.00 Å²."], "structure": {"cell": {"a": 8.314, "b": 13.644, "c": 10.667}, "sites": [["Na", "8c", 0.1072, 0.1423, 0.2675], ["In", "8c", 0.2055, 0.0136, 0.0031], ["Te", "8c", 0.0305, 0.0813, 0.7183], ["Te", "8c", 0.1529, 0.745, 0.0176], ["O", "8c", 0.001, 0.5134, 0.6269], ["O", "8c", 0.0989, 0.7329, 0.6837], ["O", "8c", 0.1047, 0.5325, 0.1338], ["O", "8c", 0.1594, 0.1683, 0.0463], ["O", "8c", 0.1839, 0.5555, 0.8304], ["O", "8c", 0.236, 0.1385, 0.4757]], "relaxed_in": "r²SCAN", "starting_structure": "a measured one from the Crystallography Open Database"}, "values": {"band_gap_by_the_optimally_tuned_hybrid_in_eV": 5.08, "excess_of_the_least_direct_gap_over_the_band_gap_by_the_optimally_tuned_hybrid_in_eV": 0, "tuned_share_of_exact_exchange_at_short_range_in_%": 25.5, "spread_of_the_Wannier_function_that_it's_tuned_on_in_Å²": 1.0}, "notes_on_the_results": {"notes": ["At long range the share is 25.8%, the inverse of the electronic permittivity, which by perturbation theory in r²SCAN is 3.88, the mean of the principal values 3.82, 3.83 and 3.97.", "In exact theory, taking an electron out of the highest filled level costs just that level's depth. A solid's bands are too spread out to show whether a hybrid obeys this, so it is asked of the function. In a cell of 80 atoms, with 0.46 eV added for the hole's periodic images, taking the electron out cost 0.02 eV more than the depth at a share of 25%, and 0.20 eV less than the depth at a share of 30%. A straight line through those gives the tuned share, 25.5%. An error of a tenth in the images' term would move that by 1.1 points.", "Band gap in the tuned hybrid, with spin–orbit coupling: 5.08 eV, direct, at Γ. Without the coupling the band gap is 5.12 eV."]}, "run_times": {"this_calculation": ["Our DFT code, r²SCAN DFPT permittivity and Born charges with their ground state (80 atoms, 12 k-points, further k-points of its own for the field's response): 77 s on 16 vCPUs (AMD EPYC).", "pydefect, image-charge correction: 3 s on 4 vCPUs (AMD EPYC).", "Our DFT code, PBE-based global hybrid single point with band energies (80 atoms, 4 k-points, bands at 6 k-points): 17 min on 32 vCPUs (AMD EPYC).", "Our DFT code, range-separated hybrid single point (80 atoms, 4 k-points): 5.2 min on 32 vCPUs (AMD EPYC).", "Our DFT code, r²SCAN+SOC single point with band energies (80 atoms, 8 k-points, with a search for the band edges over many further k-points): 2.9 min on 16 vCPUs (Intel Xeon).", "Our DFT code, PBE-based global hybrid+SOC single point (80 atoms, 4 k-points): 42 min on 32 vCPUs (AMD EPYC)."]}}